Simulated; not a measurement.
{"formula": "CsScP2Se3S4", "space_group": "C2", "property": "spin–orbit splittings at the band edges", "method": {"name": "r²SCAN with spin–orbit coupling", "program": "dft", "known_error": "In our tests on 11 semiconductors with no atom heavier than tellurium, r²SCAN's split-off energies were typically 5% under the measured ones (in Carrier and Wei, arXiv:cond-mat/0403409), while its gaps are usually too narrow, and its spin splittings have had only one test against measurement (Sakano et al., arXiv:1205.3005)."}, "notes": ["The bands, and so the gap, were made self-consistent with spin–orbit coupling, with no atom moved.", "Coordinates of k are in the reciprocal axes of the conventional cell.", "The remaining notes are on the crystal's structure and ground state.", "The gap in r²SCAN+rVV10 is typically 20 to 30% too narrow, by our tests."], "values": {"r²SCAN_gap_without_the_coupling_eV": 1.97, "r²SCAN_gap_with_the_coupling_eV": 1.95, "valence_top_at": "near k = (0.04, 0, 0.02)", "conduction_bottom_at": "Γ", "valence_spin_splitting_meV": 11, "valence_spin_splitting_coefficient_α_eV_Å": 0.15, "conduction_spin_splitting_meV": 0, "conduction_spin_splitting_coefficient_α_eV_Å": 0.14}, "structure": {"cell": {"a": 8.936, "b": 10.033, "c": 6.78, "beta": 96.24}, "sites": [["Cs", "2a", 0, 0, 0], ["Sc", "2b", 0, 0.6297, 0.5], ["P", "4c", 0.1977, 0.2693, 0.5907], ["Se", "2b", 0, 0.1268, 0.5], ["Se", "4c", 0.1196, 0.4377, 0.7532], ["S", "4c", 0.1686, 0.6538, 0.2172], ["S", "4c", 0.1953, 0.803, 0.6517]], "relaxed_in": "r²SCAN+rVV10", "starting_structure": "a calculated one from the Open Quantum Materials Database"}, "ground_state": {"method": "r²SCAN+rVV10", "program": "dft", "energy_above_hull_meV_per_atom": 2, "magnetic_order": "none"}, "notes_on_the_results": {"notes": ["Without the coupling, neither edge is a threefold level that lies clear of the other bands, so no split-off energy is given.", "Spins at the valence edge: the band's two branches lie 11 meV apart. The edge lies 0.037 Å⁻¹ from Γ, where time reversal makes them meet, and 1.3 meV higher than the band there. Near Γ they part by 2αk, with a linear coefficient α of 0.15 eV Å roughly along [3 0 2] and next to nothing across it. The spins keep mostly to one axis, along [2 0 −3]. Their component along it makes up 98% of their squared length, with each direction of k weighted by its splitting squared. Rashba's pattern makes up 35% of the spins' squared length, with the same weights.", "Spins at the conduction edge: the band's two branches lie within 1 meV of each other. Near Γ they part by 2αk, with a linear coefficient α of 0.14 eV Å roughly along [2 0 1] and next to nothing across it. The spins keep mostly to one axis, roughly along [1 0 −2]. Their component along it makes up 98% of their squared length, with each direction of k weighted by its splitting squared. Rashba's pattern makes up 31% of the spins' squared length, with the same weights."]}, "run_times": {"this_property": ["r²SCAN single point, 2 runs (11 atoms): 10 s (36 k-points) and 33 s (144 k-points) on 4 vCPUs (Intel Xeon).", "r²SCAN single point with band energies (11 atoms, 36 k-points, bands at 72 k-points): 6 s on 16 vCPUs (AMD EPYC).", "r²SCAN single point with band energies (11 atoms, 36 k-points, bands at 5 k-points): 15 s on 4 vCPUs (Intel Xeon).", "r²SCAN+SOC single point with band energies (11 atoms, 36 k-points, with a search for the band edges over many further k-points): 47 s on 16 vCPUs (Intel Xeon).", "Together these used 18 vCPU-minutes."]}}